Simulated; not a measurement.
{"formula": "La4CoGa12", "space_group": "Im-3m", "property": "relaxed structure and formation energy", "method": {"name": "r²SCAN", "program": "dft", "known_error": "On magnetic metals in our tests, it missed measured formation enthalpies by 0.08 eV per atom and volumes by 2% on average. Its competing phases and elements may have used any of our builds. Put on one zero, their energies agreed within 0.13 meV per atom in nine of ten, but about one magnetic run in fifty ended in another state."}, "notes": ["A learned potential took the relaxation's first steps, and DFT finished it. No distortion of lower symmetry was looked for, except any that an order of spins or orbitals brings, so the crystal may be unstable against one.", "The hull is built from a list of measured and predicted phases of these elements, in the same method. Most of those were relaxed by a learned potential and then loosely by DFT, which in a few left the potential's cell as it was.", "In our tests the cohesive energies of 22 transition metals missed by 0.4 eV per atom on average, and a compound carries its elements' errors in proportion.", "The states at the Fermi level are averaged over about 0.1 eV.", "A label such as Ga1 counts that element's sites, in the structure's order.", "The formation energy is relative to double hcp La, ferromagnetic fcc Co (lower in r²SCAN than its usual form) and α-Ga.", "Our list of phases has no other structure of this formula, so none was compared.", "r²SCAN puts the magnetic metals Cr, Fe and Co too low in energy beside many of their compounds, so one that has been made can seem unstable, most of all where that element is among its competing phases. In our tests, the formation energies of CoSb, Co₂P, Zr₂Co, HfCo₂, FeGe, FeSi and Cr₃Si lay about 0.1 to 0.2 eV per atom above measured ones, but those of Pt's alloys with Cr or Fe (CrPt₃, FePt, FePt₃ and Fe₃Pt) lay about as far below."], "caution": "Some of these results are doubtful; see the notes after them.", "values": {"formation_energy_eV_per_atom": -0.524, "energy_above_hull_meV_per_atom": 130, "cohesive_energy_eV_per_atom": 3.73, "band_gap_eV": 0.0, "states_at_fermi_level_per_eV_per_atom": 0.41, "unenhanced_sommerfeld_coefficient_mJ_per_K2_per_mol_of_atoms": 0.97, "density_g_per_cm3": 6.95, "volume_Å3_per_atom": 20.41, "magnetic_order": "antiferromagnetic", "kind_of_order_is_decided_in_this_method": false, "net_moment_μB_per_formula_unit": 0.0, "dimensions_of_bonding": 3, "is_polar": false, "nearest_neighbours_Å": {"Co–Ga": 2.52, "Ga–Ga": 2.92, "La–Ga": 3.13}, "neighbours": {"La": "12 Ga (6 at 3.13 and 6 at 3.15 Å) [cuboctahedron]", "Co": "6 Ga at 2.52 Å [octahedron]", "Ga1": "8 Ga (4 at 2.92 and 4 at 3.13 Å) and 4 La at 3.13 Å [cuboctahedron]", "Ga2": "1 Co at 2.52 Å, 4 Ga at 2.92 Å and 4 La at 3.15 Å"}, "shortest_distances_of_other_pairs_Å": {"La–Co": 3.83}, "lowest_mixture_of_other_formulas": [{"formula": "La3Ga8", "space_group": "Immm", "share_of_atoms": 0.863, "formation_energy_eV_per_atom": -0.727, "structure_is_from": "Alexandria"}, {"formula": "CoGa", "space_group": "Pm-3m", "share_of_atoms": 0.078, "formation_energy_eV_per_atom": -0.189, "structure_is_from": "the Materials Project"}, {"formula": "CoGa2", "space_group": "P4/mmm", "share_of_atoms": 0.059, "formation_energy_eV_per_atom": -0.204, "structure_is_by_analogy": true}], "energy_above_that_mixture_meV_per_atom": 130}, "structure": {"cell": {"a": 8.853}, "sites": [["La", "8c", 0.25, 0.25, 0.25], ["Co", "2a", 0, 0, 0], ["Ga", "12d", 0.25, 0, 0.5], ["Ga", "12e", 0.2848, 0, 0]], "relaxed_in": "r²SCAN", "before_relaxation": {"source": "a guess, made by putting other elements into a known structure and scaling its cell", "space_group": "Im-3m", "cell": {"a": 8.839}, "sites": [["La", "8c", 0.25, 0.25, 0.25], ["Co", "2a", 0, 0, 0], ["Ga", "12d", 0.25, 0, 0.5], ["Ga", "12e", 0.2731, 0, 0]]}}, "notes_on_the_results": {"notes": ["The magnetic order is undecided, since the lowest states are too close to rank with confidence. Only some starts reach its moments, and DFT often gives such a metal moments that the real one lacks, so this one's may not be real."]}, "run_times": {"relaxation_and_ground_state": ["The learned potential PET-OMat, first guess at the structure, which DFT may not use (17 atoms): 8 s on 4 vCPUs (Intel Xeon).", "r²SCAN single point, 7 runs (17 atoms): from 8 s to 26 s (both of those: 3×3×3 k-mesh, spin-polarised) on 4 vCPUs, summing to 1.9 min.", "r²SCAN single point, 6 runs: from 14 s (34 atoms, 64 k-points, light settings) to 1.8 min (34 atoms, 500 k-points, spin-polarised) on 16 vCPUs, summing to 3.7 min.", "r²SCAN relaxation, 3 runs: from 5 s (17 atoms, 5×5×5 k-mesh, 4 steps) to 66 s (34 atoms, 63 k-points, spin-polarised, 5 steps) on 16 vCPUs, summing to 78 s.", "r²SCAN single point with band energies (34 atoms, 500 k-points, bands at 91 k-points, spin-polarised): 7.2 min on 16 vCPUs (Intel Xeon).", "Together these used 3.4 vCPU-hours."]}}